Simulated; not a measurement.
{"formula": "Cs3YSb2", "space_group": "Ibam", "property": "refractive index and optical absorption", "method": {"name": "r²SCAN+rVV10 by independent particles, moved to HSE06's gap, without excitons, local fields, phonons or spin–orbit coupling", "program": "dft", "known_error": "In our tests on 54 crystals with direct gaps over 1.2 eV, it missed the refractive index measured below the gap by 3% on average, while Abbe numbers were about a quarter too high, and absorption near the edge was often only half the measured."}, "notes": ["If p, d or f levels of Sb form a band edge, spin–orbit coupling mixes them, which can brighten a weak or forbidden transition, though not one that parity forbids, and can shrink the spread between polarisations.", "The onsets share the error of HSE06's gap. In our tests on 150 semiconductors to which it gave 1 to 4 eV, HSE06 missed the measured gap by 0.3 eV on average, and was up to about 1 eV too narrow in ionic ones.", "The remaining notes are on the crystal's structure and ground state.", "Without spin–orbit coupling, a narrow gap in r²SCAN+rVV10 of a compound of Sb, Te, Hg or Tl can be too wide as well as too narrow."], "caution": "Some of these results are doubtful; see the notes after them.", "values": {"refractive_index_at_long_wavelengths": 2.44, "electronic_permittivity": 5.96, "refractive_index_at_589_nm": 3.13, "refractive_index_at_589_nm_by_polarisation": {"along a": 3.11, "along b": 3.21, "along c": 3.06}, "birefringence_at_long_wavelengths": 0.091, "birefringence_at_589_nm": 0.143, "abbe_number": null, "onset_of_direct_absorption_at_1_per_μm_eV": 1.78, "onset_above_band_gap_eV": 0.36, "onset_of_direct_absorption_at_10_per_μm_eV": 2.24, "direct_absorption_at_589_nm_per_μm": 4.7, "efficiency_of_an_ideal_solar_cell_0.5_μm_thick_by_direct_absorption_percent": 20.5}, "structure": {"cell": {"a": 8.988, "b": 16.967, "c": 7.76}, "sites": [["Cs", "4a", 0, 0, 0.25], ["Cs", "8j", 0.2299, 0.3186, 0], ["Y", "4b", 0.5, 0, 0.25], ["Sb", "8j", 0.1851, 0.5971, 0]], "relaxed_in": "r²SCAN+rVV10", "starting_structure": "a guess, made by putting other elements into another crystal's structure, and relaxing or resizing it with learned potentials"}, "ground_state": {"method": "r²SCAN+rVV10", "program": "dft", "energy_above_hull_meV_per_atom": 20, "magnetic_order": "none"}, "notes_on_the_results": {"notes": ["Every transition is moved up by 0.29 eV, which makes the least direct gap 1.42 eV, as in HSE06. That is also its band gap.", "The transition across r²SCAN+rVV10's least direct gap, at Γ, is forbidden or nearly so: its Kane energy 2|p|²/m is under 0.01 eV. The first transition at that point whose mean Kane energy is 1 eV or more lies 0.31 eV higher.", "Direct absorption that is under 1 per μm, but can still matter in a thick piece, begins at the least direct gap of 1.42 eV.", "Some polarisation reaches 1 per μm at 1.74 eV, and at 2.04 eV all of them do, a spread of 0.30 eV. By axis, it is first reached at 1.97 eV along a, 2.04 eV along b and 1.74 eV along c.", "Up to 8 eV, the mean ε₂, smoothed by 0.1 eV, has peaks of 6.7 at 2.7 eV and 8.4 at 4.0 eV.", "Light of 589 nm lies above the direct gap, so the index there is the real part of a complex one, which we haven't tested and which can change fast with the wavelength. The mean index rises by 0.1710 from 656 to 486 nm, for an Abbe number of 12.5, which doesn't count, since the crystal absorbs at or near those wavelengths.", "Sunlight (AM1.5G) offers 32.2 mA/cm² above the band gap of 1.42 eV, of which a film 500 nm thick on a mirror, with no reflection at its front, absorbs 20.1. With only the radiative loss of a perfect absorber with that gap, a film's efficiency would be 20.5%."]}, "run_times": {"this_property": ["HSE06 single point with band energies (12 atoms, 32 k-points, bands at 2 k-points): 19 s on 32 vCPUs (AMD EPYC).", "r²SCAN+rVV10 single point with independent-particle optics (12 atoms, 32 k-points, 174 bands, k·p interpolation between the k-points): 2.8 min on 4 vCPUs (Intel Xeon).", "r²SCAN+rVV10 single point with independent-particle optics (12 atoms, 32 k-points, 1 k-point for the optics, 34 empty bands): 80 s on 4 vCPUs (Intel Xeon).", "Together these used 27 vCPU-minutes."]}}